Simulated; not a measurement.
{"formula": "MgPtTeO6", "space_group": "P4_2nm", "property": "band gap", "method": {"name": "HSE06, without phonons or spin–orbit coupling, but for the values that name the coupling", "program": "dft", "known_error": "We have no test on such crystals, and in our tests on nine compounds of Pd, Pt or Ir without moments, none an oxide, fluoride or chloride, HSE06 missed the measured gap by 0.3 eV on average, either way."}, "notes": ["The change that spin–orbit coupling makes to the gap is from HSE06 made self-consistent with it."], "structure": {"cell": {"a": 4.604, "c": 9.237}, "sites": [["Mg", "2a", 0, 0, 0], ["Pt", "2a", 0, 0, 0.3313], ["Te", "2a", 0, 0, 0.6673], ["O", "4c", 0.1887, 0.1887, 0.5034], ["O", "4c", 0.1921, 0.1921, 0.8272], ["O", "4c", 0.201, 0.201, 0.165]], "relaxed_in": "r²SCAN", "starting_structure": "a guess, made by putting other elements into another crystal's structure, and relaxing or resizing it with learned potentials"}, "values": {"band_gap_eV": 2.36, "gap_type": "direct", "valence_top_at": "A", "conduction_bottom_at": "A", "least_direct_gap_eV": 2.36, "band_gap_with_spin_orbit_eV": 2.44, "least_direct_gap_with_spin_orbit_eV": 2.44}, "ground_state": {"method": "r²SCAN", "program": "dft", "energy_above_hull_meV_per_atom": 0, "band_gap_eV": 1.09, "band_gap_with_spin_orbit_eV": 1.17, "magnetic_order": "none"}, "run_times": {"this_property": ["HSE06 single point with band energies, 2 runs (18 atoms, bands at 1 k-point): 13 s (18 k-points) and 23 s (64 k-points) on 16 vCPUs (AMD EPYC).", "HSE06+SOC single point with band energies (18 atoms, 18 k-points, bands at 1 k-point): 56 s on 16 vCPUs (AMD EPYC).", "Together these used 25 vCPU-minutes."]}}